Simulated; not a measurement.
{"formula": "Rb2HgPaCl6", "space_group": "R3", "property": "relaxed structure and formation energy", "method": {"name": "r²SCAN+rVV10", "program": "dft", "known_error": "On compounds of Pa to Cm in our tests, with or without rVV10, it missed over 50 measured formation enthalpies by 0.07 to 0.08 eV per atom and 147 volumes by 2.2% on average. Its competing phases and elements may have used any of our builds. Put on one zero, their energies agreed within 0.13 meV per atom in nine of ten, but about one magnetic run in fifty ended in another state."}, "notes": ["The values with spin–orbit coupling rest on a further run, with no atom moved and the spins started along c. All the others leave it out. With Pa to Cm we haven't tested the coupling's effect on the formation energy against measurement, and it can differ much between functionals and between programs.", "The hull is built from a list of measured and predicted phases of these elements, in the same method. Most of those were relaxed by a learned potential and then loosely by DFT, which in a few left the potential's cell as it was.", "In our tests the cohesive energies of Th to Cm missed by up to 1 eV per atom.", "A label such as Rb1 counts that element's sites, in the structure's order.", "Our list of phases has no other structure of this formula, so none was compared.", "Few compounds of Pa have been made, so a missing competing phase is likelier than usual.", "A partly filled 5f shell has several states in r²SCAN, and a calculation can end in one that is up to 0.1 eV per atom above the lowest, with another gap and another ranking of the magnetic orders.", "The moments on protactinium are the spins alone, without the orbital moment, which opposes the spin and is usually as large or larger. The real moments on protactinium, and their order, may be quite different, or they may vanish.", "Protactinium has no stable isotope, so this crystal is radioactive.", "With spin–orbit coupling a gap in r²SCAN+rVV10 is usually too narrow, so it needn't be nearer the real one than the gap without.", "r²SCAN+rVV10 can choose the wrong magnetic order, or give one to a crystal that really has none."], "caution": "Some of these results are doubtful; see the notes after them.", "values": {"formation_energy_eV_per_atom": -2.031, "energy_above_hull_meV_per_atom": 100, "cohesive_energy_eV_per_atom": 3.74, "band_gap_eV": 1.35, "gap_is_direct": true, "least_direct_gap_eV": 1.35, "density_g_per_cm3": 3.46, "volume_Å3_per_atom": 39.16, "magnetic_order": "ferromagnetic", "kind_of_order_is_decided_in_this_method": false, "net_moment_μB_per_formula_unit": 1.0, "formation_energy_with_spin_orbit_eV_per_atom": -2.02, "band_gap_with_spin_orbit_eV": 1.09, "dimensions_of_bonding": 3, "is_polar": true, "nearest_neighbours_Å": {"Pa–Cl": 2.65, "Rb–Cl": 3.24, "Hg–Cl": 3.54}, "neighbours": {"Rb1": "6 Cl (3 at 3.26 and 3 at 3.32 Å) and 1 Hg at 3.79 Å", "Rb2": "6 Cl (3 at 3.24 and 3 at 3.36 Å)", "Hg": "6 Cl (3 at 3.54 and 3 at 3.69 Å) and 1 Rb at 3.79 Å [HgCl₆ octahedron, angles 86 to 99°]", "Pa": "6 Cl at 2.65 Å [PaCl₆ octahedron]", "Cl1": "1 Pa at 2.65 Å, 2 Rb at 3.26 and 3.36 Å and 1 Hg at 3.54 Å", "Cl2": "1 Pa at 2.65 Å, 2 Rb at 3.24 and 3.32 Å and 1 Hg at 3.69 Å"}, "lowest_mixture_of_other_formulas": [{"formula": "Rb2PaCl6", "space_group": "P6_3mc", "share_of_atoms": 0.9, "formation_energy_eV_per_atom": -2.368, "structure_is_by_analogy": true}, {"formula": "Hg", "share_of_atoms": 0.1}], "energy_above_that_mixture_meV_per_atom": 100}, "structure": {"cell": {"a": 8.037, "c": 21.002}, "sites": [["Rb", "3a", 0, 0, 0], ["Rb", "3a", 0, 0, 0.4706], ["Hg", "3a", 0, 0, 0.1805], ["Pa", "3a", 0, 0, 0.6706], ["Cl", "9b", 0.02, 0.7469, 0.5948], ["Cl", "9b", 0.0581, 0.3934, 0.4076]], "relaxed_in": "r²SCAN+rVV10", "before_relaxation": {"source": "a calculated one from the Alexandria database", "space_group": "R3", "cell": {"a": 8.173, "c": 22.463}, "sites": [["Rb", "3a", 0, 0, 0], ["Rb", "3a", 0, 0, 0.4729], ["Hg", "3a", 0, 0, 0.1776], ["Pa", "3a", 0, 0, 0.6665], ["Cl", "9b", 0.0332, 0.7594, 0.5949], ["Cl", "9b", 0.0695, 0.3872, 0.3989]]}}, "notes_on_the_results": {"notes": ["DFT reaches this structure both by itself and after a learned potential has taken the relaxation's first steps. No distortion of lower symmetry was looked for, except any that an order of spins or orbitals brings, so the crystal may be unstable against one.", "Through its 6 Cl, Hg shares corners with 6 Pa. Through its 6 Cl, Pa shares corners with 6 Hg. That count leaves out Rb.", "The formation energy is relative to bcc Rb, solid Hg, tetragonal Pa and Cl₂ molecules.", "The magnetic order is undecided, since the lowest states are too close to rank with confidence. The spins lie 8.0 Å or more apart and hardly couple, so they would be paramagnetic at all but the lowest temperatures.", "The band gap is direct, at the zone-boundary point k = (0, 0.5, 1). Both edges of the gap belong to the majority spin. The valence bands are as high at the zone-boundary point k = (0, 0, 1.5), to within 0.01 eV. r²SCAN puts the filled 5f levels of protactinium too high and the empty ones too low, so the real gap may be much wider than r²SCAN's, as it was by 1.5 to 2 eV in our tests of three dioxides. Here k is in the reciprocal axes of the conventional cell."]}, "run_times": {"relaxation_and_ground_state": ["The learned potential PET-MAD, first guess at the structure, which DFT may not use (10 atoms): 18 s on 4 vCPUs (AMD EPYC).", "r²SCAN+rVV10 single point, 5 runs (10 atoms): from 9 s (16 k-points, light settings) to 21 s (25 k-points, spin-polarised) on 4 vCPUs (Intel Xeon), summing to 83 s.", "r²SCAN+rVV10 single point, 3 runs (20 atoms, spin-polarised, light settings): from 12 s (16 k-points) to 13 s (8 k-points) on 16 vCPUs (Intel Xeon), summing to 37 s.", "r²SCAN+rVV10 relaxation, 6 runs (spin-polarised): from 9 s (10 atoms, 3×3×3 k-mesh, 2 steps) to 44 s (10 atoms, 25 k-points, 12 steps) on 16 vCPUs (Intel Xeon), summing to 2.4 min.", "r²SCAN+rVV10 single point with band energies, 2 runs (10 atoms, 100 k-points, spin-polarised): 22 s (bands at 44 k-points) and 31 s (bands at 33 k-points) on 16 vCPUs (Intel Xeon).", "r²SCAN+rVV10 single point with band energies (10 atoms, 16 k-points, bands at 14 k-points, spin-polarised): 32 s on 4 vCPUs (Intel Xeon).", "r²SCAN+rVV10+SOC single point with band energies, 2 runs (10 atoms, 16 k-points): 18 s (bands at 14 k-points) and 19 s (with a search for the band edges over many further k-points) on 16 vCPUs (Intel Xeon).", "Together these used 81 vCPU-minutes."]}}